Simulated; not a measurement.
{"formula": "Co2Ni3As2", "space_group": "Ibam", "property": "band gap", "method": {"name": "HSE06, without phonons or spin–orbit coupling", "program": "dft", "known_error": "In our tests HSE06 closed several narrow gaps, of up to 0.3 eV, and an optical one of 0.75 eV. A zero can also be false where the real crystal has a lower symmetry."}, "notes": ["The run keeps the crystal's symmetry, so it could miss a gap that needs orbitals or charges to order.", "The remaining notes are on the crystal's structure and ground state.", "r²SCAN puts the magnetic metals Cr, Fe and Co too low in energy beside many of their compounds, so one that has been made can seem unstable, most of all where that element is among its competing phases.", "r²SCAN can give a metal moments that are too large, or that the real one lacks, and can choose the wrong order."], "values": {"band_gap_eV": 0.0}, "structure": {"cell": {"a": 5.652, "b": 11.088, "c": 5.184}, "sites": [["Co", "8g", 0, 0.231, 0.25], ["Ni", "4a", 0, 0, 0.25], ["Ni", "8j", 0.1735, 0.4069, 0], ["As", "8j", 0.2315, 0.6233, 0]], "relaxed_in": "r²SCAN", "starting_structure": "a calculated one, made by putting other elements into a structure from the Materials Project or the Crystallography Open Database and relaxing it with the learned potential PET-OMat"}, "ground_state": {"method": "r²SCAN", "program": "dft", "energy_above_hull_meV_per_atom": 110, "band_gap_eV": 0.0, "magnetic_order": "antiferromagnetic"}, "run_times": {"this_property": ["HSE06 single point with band energies (28 atoms, 54 k-points, bands at 16 k-points, spin-polarised): 92 min on 32 vCPUs (AMD EPYC).", "HSE06 single point (28 atoms, 54 k-points, spin-polarised): 4.5 min on 16 vCPUs (AMD EPYC).", "Together these used 50 vCPU-hours."]}}